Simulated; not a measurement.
{"step": "PtCl2(CO)* → PtCl(CO)* + Cl*", "face": "PtSi(011)", "about": "Part of a network of reactions for the thermal atomic layer deposition of PtSi on itself. The slab was cut from the crystal at rev-vdW-DF2's lattice (a = 5.657, b = 3.626, c = 5.967 Å), and is 8.2 Å thick, with its lowest 50% of atoms held and Si outermost. In rev-vdW-DF2 it had the lowest surface energy of 37 endings of 9 low-index faces that aren't polar, each in its smallest cell, at chemical potentials midway between those of the film's equilibria with its two neighbouring solids. In rev-vdW-DF2's tests of this slab with Cl, CO and an adatom, a finer k-mesh than the energies' moved an energy of adsorption by up to 0.02 eV (1.4%), and more held layers by 0.11 eV (9.7%), where the percentages are of those energies' mean size.", "method": "Plane-wave PAW DFT in our DFT code. rev-vdW-DF2 made the structures and vibrations, from starts that learned potentials proposed, and r²SCAN+rVV10, optB88-vdW and RPBE are single points on those structures. optB88-vdW is close kin to rev-vdW-DF2, so their agreement shows little, and RPBE has no dispersion, so it binds large fragments too weakly. A star marks what is adsorbed. Each fragment is alone in its cell on a clean face, where a film that grows is crowded and rough. Energies are electronic, with no zero-point energy unless they say so. The slab is Pt48Si48, with its lowest 48 atoms held, in a cell of 1.58 nm² by 25 Å, with a dipole correction. Its k-mesh is 2×2 shifted for structures and 2×2 shifted for energies, which are extrapolated from a Gaussian smearing of 0.2 eV. Each energy had a search for lower electronic states. rev-vdW-DF2's also tested for a magnet, and the other methods have spin only where it found one. Wavenumbers are with the slab held still, so by the reduced mass the stretch of a bond to one of its atoms is too low, by up to about half where that atom is much the lighter. Reactants and products are each at their lowest found, and apart, from runs that aren't among those timed here. Atoms count as bonded within 1.22 times the sum of their covalent radii plus 0.1 Å, and hollows of different stacking aren't told apart.", "search": "The learned potential PET-MAD began 18 scans and 40 guesses with the bonds half made, and refined the lowest, which it also tried at 24 other places. Another learned potential climbed from 32 copies of the lowest tops. DFT tried 4 of the lowest paths, and a lower one may exist. Moves between sites and conformers are taken to be faster than the step. One calculator jumped between all these structures, which is the likely cause of any warning on its trajectory's energy.", "known_errors": ["Against 15 barriers of small molecules on Ru, Rh, Ir and NiAl, derived from measurements (three are those of functionals that match molecular beams, one of them RPBE), the mean absolute error was 0.41 eV (46% of the mean size) in rev-vdW-DF2, 0.50 (55%) in r²SCAN+rVV10, 0.35 (39%) in optB88-vdW and 0.16 (18%) in RPBE. On average rev-vdW-DF2 put the 7 from the gas 0.56 eV (77%) too low, the 5 splittings on the surface 0.29 eV (31%) too low and the 3 recombinations 0.28 eV (22%) too high. In rev-vdW-DF2, 29 differences between them of over 0.2 eV (0.87 on average) were 58% off, and 86% had the right sign. So rev-vdW-DF2 missed our pass mark (0.2 eV and 25%, with differences under 50% off and 85% right in sign). RPBE met it. Trends between faces are barely tested. No measured case had a halogen, a precursor or a large ligand, or was on Mo or a silicide.", "In all 26 whole reactions that were checked against tabulated enthalpies (of metal halides, carbonyls and RuO₄), all four methods put the way from the gaseous precursor to the film too far uphill, by a mean 1.6 to 1.9 eV a molecule (47% to 57% of the mean size). Their spread doesn't show this error, and how it's shared among the steps is unknown.", "A random 162 steps were searched again on PET-MAD alone, about three times as hard and from another seed. In rev-vdW-DF2 its top was over 0.1 eV lower (about 14% of a typical barrier) in 24, and that much higher in 11. Only 10 of the lower ones were converged saddles that lead to the products, and those were at most 0.5 eV lower.", "As a test of the program alone, VASP made r²SCAN+rVV10 single points on the same structures for 1099 steps of smaller fragments without spin. Its barriers differed from our DFT code's by a mean 0.004 eV (0.6% of their mean size), and by at most 0.03."], "outcome": "The top is a saddle that was converged on DFT's forces, with a negative curvature along its mode. DFT relaxations from its two sides gave the structures before and after it. Those could stop at 0.05 eV/Å, so either may be a shelf and no true minimum. The saddle's mode hardly changes the reacting Pt–Cl distance, so it's mainly another motion, such as a turn, a slide or an approach to the slab.", "top_above_the_reactants_eV": {"rev-vdW-DF2": 0.01, "r²SCAN+rVV10": 0.01, "optB88-vdW": 0.01, "RPBE": 0.1, "range": "0.09 eV, of values near zero (0.00 eV without RPBE)"}, "reaction_energy_eV": {"rev-vdW-DF2": -1.22, "r²SCAN+rVV10": -1.4, "optB88-vdW": -1.13, "RPBE": -1.21, "range": "0.27 eV, 22% of their mean size (0.27 eV without RPBE)", "signs": "agree"}, "rates": {"about": "By transition-state theory, at kT/h over the highest in free energy of the top and the two sides, with no tunnelling, diffusion or count of equivalent paths. Where two fragments meet, a constant is per site, and is to be multiplied by both coverages. The adsorbate's atoms vibrate harmonically on a rigid slab, with imaginary modes and those under 50 cm⁻¹ raised to that, which understates the entropy of what is loosely bound.", "°C": [200, 300, 400], "forward": {"rev-vdW-DF2_zero_point_change_to_the_top_eV": -0.01, "rev-vdW-DF2_prefactor_over_the_top_at_300_°C_per_s": "1.8e+12", "log10_rate_constant_per_s": {"rev-vdW-DF2": [12.2, 12.2, 12.3], "r²SCAN+rVV10": [12.2, 12.2, 12.2], "optB88-vdW": [12.3, 12.3, 12.3], "RPBE": [11.3, 11.5, 11.6], "range": [1.0, 0.8, 0.7], "range_without_RPBE": [0.1, 0.1, 0.1]}}, "backward": {"rev-vdW-DF2_zero_point_change_to_the_top_eV": 0.01, "rev-vdW-DF2_prefactor_over_the_top_at_300_°C_per_s": "8.7e+11", "log10_rate_constant_per_s": {"rev-vdW-DF2": [-1.2, 1.1, 2.7], "r²SCAN+rVV10": [-3.2, -0.5, 1.3], "optB88-vdW": [-0.3, 1.8, 3.3], "RPBE": [-2.1, 0.3, 2.0], "range": [2.9, 2.3, 2.0], "range_without_RPBE": [2.9, 2.3, 2.0]}}}, "in_rev-vdW-DF2": {"apart": {"PtCl2(CO)*": "Pt to 1 Si; Cl to 1 Si", "PtCl(CO)*": "Pt to 2 Pt and 2 Si; Cl to 1 Si", "Cl*": "Cl to 1 Si"}, "along_the_path": {"before": {"eV_against_the_top_on_the_structures_mesh": -0.01, "parting_Pt1–Cl5_Å": 2.48, "bonded": "Pt to 1 Si; Cl to 1 Si"}, "top": {"eV_against_the_top_on_the_structures_mesh": 0.0, "parting_Pt1–Cl5_Å": 2.54, "bonded": "Pt to 1 Si; Cl to 1 Si"}, "after": {"eV_against_the_top_on_the_structures_mesh": -1.71, "parting_Pt1–Cl5_Å": 5.05, "bonded": "Pt to 4 Pt and 2 Si; Cl to 1 Si (×2)"}}, "at_the_top": {"bonds_to_the_slab_Å": {"Pt1–Si(s)": [2.35], "Cl5–Si(s)": [2.17]}, "own_bonds_Å": {"Pt1–C2": 1.82, "C2–O3": 1.15, "Pt1–Cl4": 2.37, "Pt1–Cl5": 2.54}, "bader_charge_e": -1.01, "bader_charges_e": {"Pt1": 0.07, "C2": 1.08, "O3": -1.08, "Cl4": -0.48, "Cl5": -0.6}, "work_function_eV": {"clean": 5.07, "with_it": 5.54}, "largest_move_of_a_slab_atom_Å": 0.16, "wavenumbers_cm-1": "18i 32 38 73 81 89 109 127 154 278 297 414 456 543 2056", "structure_Å": "Pt1 0.00 0.00 1.91; C2 1.57 0.87 2.24; O3 2.55 1.40 2.52; Cl4 0.36 -1.82 3.38; Cl5 -2.41 -0.80 1.98; Si(s) -0.29 1.36 0.01; Si(s) -2.70 -1.17 -0.15"}}, "notes": ["Past the top further bonds part, to give Pt(CO)* + 2 Cl*, so the path doesn't end at the equation's products, and any backward rate follows only from detailed balance."], "run_times": ["a search for a fragment's poses with the learned potential PET-MAD (101 atoms): 1,066 s on 16 vCPUs (AMD EPYC).", "a search for a step's saddles with the learned potential PET-MAD (101 atoms): 1,332 s on 16 vCPUs (Intel Xeon).", "rev-vdW-DF2 search for a saddle and its ends in our DFT code, with the learned potential PET-MAD choosing the steps, 2 runs (101 atoms): 921 to 6,588 s each on 16 vCPUs (AMD EPYC, Intel Xeon).", "rev-vdW-DF2 relaxation of a slab in our DFT code (96 atoms): 43 s on 16 vCPUs (AMD EPYC).", "rev-vdW-DF2 single point on a slab in our DFT code, with a search for lower electronic states, 3 runs (96 to 101 atoms): 25 to 476 s each on 16 vCPUs (AMD EPYC, Intel Xeon).", "r²SCAN+rVV10 single point on a slab in our DFT code, with a search for lower electronic states, 2 runs (96 to 101 atoms): 137 to 232 s each on 16 vCPUs (AMD EPYC).", "optB88-vdW single point on a slab in our DFT code, with a search for lower electronic states, 2 runs (96 to 101 atoms): 42 to 62 s each on 16 vCPUs (AMD EPYC).", "RPBE single point on a slab in our DFT code, with a search for lower electronic states, 2 runs (96 to 101 atoms): 25 to 46 s each on 16 vCPUs (AMD EPYC).", "searches for saddles and their ends with a learned potential, and not DFT (101 atoms): 25 s on one shared H100.", "rev-vdW-DF2 force constants of an adsorbate by finite differences in our DFT code (101 atoms): 719 s on 16 vCPUs (AMD EPYC)."]}